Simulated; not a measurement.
{"film": "Ru", "face": "Ru(0001)", "precursor": "Ru(acac)3", "co_reactants": ["O3", "H2"], "abbreviations": {"Hacac": "acetylacetone (enol), C5H8O2", "acac": "acetylacetonate, C5H7O2"}, "about": "A calculated cycle of thermal atomic layer deposition (ALD), in growth on one face of the film itself, so it says nothing of nucleation on another material. Its values are calculated, and use a measurement only where they say so. The precursor and the process may never have been tried, and volatility wasn't calculated. * marks an adsorbed species, (g) a gas and (s) a solid. Formulas show which atoms are joined, and no multiple bonds.", "caveat": "In rev-vdW-DF2's tests of this slab with Cl, CO and an adatom, a finer k-mesh than the energies' moved an energy of adsorption by up to 0.01 eV (0.5%), a wider cell (where the site was the same) by 0.01 eV (0.6%), and more held layers by 0.07 eV (3.3%), where the percentages are of those energies' mean size.", "series": ["Thermal ALD on Ru(0001) with O3 and then H2, in which the metal's precursor changes", "Thermal ALD on Ru(0001) from Ru(acac)3, in which the co-reactant changes", "Thermal ALD from Ru(acac)3 and O3 and then H2, in which the film or its face changes"], "conditions": "Ru(acac)3 at 10 Pa for 2 s, then O3 at 100 Pa for 10 s, then H2 at 100 Pa for 10 s, each followed by 5 s in vacuum.", "method": {"slab": "The slab was cut from the crystal at rev-vdW-DF2's lattice (a = 2.711, c = 4.276 Å), and is 6.4 Å thick, with its lowest 50% of atoms held.", "dft": "Plane-wave PAW DFT in our DFT code. Each adsorbed fragment and each step was calculated alone on a slab about 11 to 14 Å wide. Learned potentials proposed poses and paths, and rev-vdW-DF2 gave the structures and the adsorbates' harmonic vibrations. r²SCAN+rVV10, optB88-vdW and RPBE are single points on those. optB88-vdW is close kin to rev-vdW-DF2, so their agreement shows little. RPBE has no dispersion, and can leave a molecule unbound on those structures, which acts as a false barrier to its landing, so its kinetics means little for bulky precursors.", "network": "The steps were listed by rule: the loss of each ligand, the scissions of small fragments, chosen transfers of H and of ligands, and the ways to volatile products. A step outside that list may be faster. A metal complex or silane that any of our cycles doses is taken only in the pose in which it lands, even where a step makes it on the face. Some have a form that is lower by 0.2 to about 2 eV, so such a step can be far too slow. A larger ligand breaks down only by the one or two routes that a rough search with the learned potential PET-MAD found easiest, and takes H in one order. That choice matters: for one Ru precursor, adding other cycles' carbon fragments cut the growth 7 to 600 times, and the precursor's own deposition thousands of times.", "rates": "Harmonic transition-state theory, on the adsorbates' own modes less a saddle's lowest, with those under 50 cm⁻¹ raised to that, and ideal gases with their full entropy. There's no tunnelling, and equivalent paths count once. Diffusion and a molecule's landing in its adsorbed state are assumed to have no barrier. An atom joins or leaves a solid, with no barrier, as a bare adatom. On a flat face a lone one usually lies well above the solid, so the last ligand may leave more easily at a real step or island. A metal atom can also do so with one of the face's O, as at a kink, and in a further run with one halogen. Either can give etching, which may or may not be real. Where DFT's layers of a compound film's own elements, or of Al or Zn, gather into islands, atoms also pass straight between those and the solids, which can speed etching as well as growth, though a step's values are a lone adatom's. Other atoms first have to leave theirs.", "simulation": "Our own mean-field rate equations, with 15 sites a nm² and nothing fitted to measurements, ran from the clean face for up to 100 cycles. Residues can go on building up for thousands, so even a growth that isn't marked as still changing may later fall, or stop. By-products never return, one with a metal, Si or B but no C or H leaves no faster than its vapour pressure in that functional allows (where it isn't also a reactant, and the calculated solids and 100 Pa of O2 can make it up; RPBE's is often many powers of ten above the others', and can give false etching), and the face keeps its structure. In a cycle, residues stay on top and block the face, and a solid that their chemical potentials favour is only noted. The precursor was also run by itself, on the steps that all its cycles on this face share, and once more with its metal's carbides, nitrides, oxides and phosphides free to grow and one atomic layer of the film within reach. Any carbon of its own can also become graphite, with no barrier, in a third such run, and in no other. In those three its own O, and its N except on a nitride, are crowded as its other fragments are. No other solid has a surface of its own, so the model can miss the growth of an oxide that ends a real window. The cycles ended sooner only where they repeated exactly, or were very slow to integrate. Any others are marked as still changing if their deposit varied by over 5% plus 0.005 atoms a nm² in the last 30, unless they swing. A swing's mean can depend on the time steps. Bare foreign adatoms that are under 1e-20 a site name no solid, unless the face also holds islands of them, or bare carbon chains.", "crowding": "A fragment's binding weakens as in DFT's layers of it, or of one with the same two or more atoms other than H, and steeply beyond the densest, which a small cell can make too sharp for a large ligand. Any other, and NH3, is raised by the layer's spreading pressure times its van der Waals footprint, and if it's volatile by at most its binding. Any attraction in DFT's layers is left out, unless single atoms gather into islands. A gas with a calculated vapour pressure counts as volatile above 1e-4 Pa, a sharp switch that can itself start or stop the growth. Only this cycle's own layers lend their curves, so another cycle on this face may crowd the same fragment differently. A molecule that may lie on top of the layer takes almost no room, so one that evaporates slowly can pile up past a layer. A metal complex's saddle is raised as its reactants are, and any other by the mean of its two sides. There are no hydrogen bonds between unlike species, so NH3 and H2O are hindered too much. In 5678 of our rev-vdW-DF2 calculations of a fragment or a saddle in a layer of another, made after this rule was chosen, the mean rise was 0.52 eV, and 0.80 eV by this rule, whose mean error was 0.50 eV (77% of the rises' mean size). 40% of those layers were of O, CO, Cl or F, and 75% on pure metals. A full layer can jam, since a step's products need their whole size in it, which can give a false lack of growth. Growth can be very sensitive to those sizes: making one residue 7% smaller cut one cycle's a hundredfold, and giving fragments that differ only in H their own sizes, in place of one, moved some onsets by over 200 K, in several functionals alike. The model also assumes that H crowds only H, that bare metal atoms crowd only each other, that a co-reactant's own O, N, halogen, Si, B, Al or Zn species crowd only each other (but for O beside a halide or oxide precursor), and that all the rest crowd each other. In DFT's layers those groups do crowd each other. The assumption stands in for a real layer's defects and for reactions on top of it, so the groups' amounts can add up to more than a real face holds. One further run has a single group. Where a layer was calculated in two cells, and its lone fragment binds more strongly in the wider one than in the narrower, that gain is left out, as is any smaller repulsion."}, "checks_against_measurements": ["This model missed our pass mark against published processes (70% of each outcome right, and temperatures within 50 K, better than guessing their median and 75% in order). So did an earlier version, whose cases guided its changes. It ran at its own doses, on flat faces, and is fitted to no case, but wasn't built blind to any. Growth counted, self-limited or not, at any temperature that the paper tried, unless one foreign solid stayed favoured. The figures are rev-vdW-DF2's. Its new cases are too few for a pass. Of 6 processes that grew the metal, it grew it in 3, but all of those are just old cases with one more dose. In 6 that grew an oxide or a nitride, it grew no metal, but nothing else either. For 7 precursors, its temperatures of decomposition were a mean 219 K from the published ones (42% of the absolute temperature; +162 K with its sign), or 120 K (23%; +40 K) if their carbon can become graphite, against 85 K for guessing their median. Many of the published ones are only upper bounds, and one is disputed. On the old cases, which are no test of the changes, it grew the metal in 19 of the 24 that did (RPBE in 4, and rev-vdW-DF2 in 2 if every adsorbate crowds every other), and wrongly in 3 of the 11 that didn't. It was off by 78 K (16%; +58 K) in 18 lowest reported temperatures of growth, against 47 K for guessing, and by 267 K (50%; +255 K) in 8 of decomposition, or 126 K (24%; +37 K) with graphite, against 86 K. Temperatures outside 50 to 650 °C count as those ends, and without graphite 9 of the 15 precursors didn't decompose below 650 °C. Most of the processes that grew the metal burn the ligands of Ru, Rh or Ir, and none confirms the model's growth from a chloride, or of a silicide or an aluminide.", "Against the tabulated enthalpies of 26 whole reactions of 12 precursors (halides, carbonyls and RuO₄), for each molecule of precursor, the mean absolute error was 1.57 eV (47% of the mean size) in rev-vdW-DF2, 1.59 (47%) in r²SCAN+rVV10, 1.94 (57%) in optB88-vdW and 1.76 (52%) in RPBE. Every one was too far uphill in every method, so the methods' spread doesn't show this error. VASP repeated three of them in all but RPBE, and was a further 0.05 to 0.36 eV uphill (2% to 13% of the error). In rev-vdW-DF2, 93 differences between them of over 0.3 eV (5.1 on average) were 15% off, and 95% had the right sign. So rev-vdW-DF2 missed our pass mark (0.5 eV and 15%). For 3 that burn two precursors' ligands, the mean absolute error was 5.53 eV (8.9% of the mean size) in rev-vdW-DF2, 4.46 (7.1%) in r²SCAN+rVV10, 5.67 (9.1%) in optB88-vdW and 4.88 (7.8%) in RPBE. So rev-vdW-DF2 missed our pass mark (the same).", "Against 15 barriers of small molecules on Ru, Rh, Ir and NiAl, derived from measurements (three are those of functionals that match molecular beams, one of them RPBE), the mean absolute error was 0.41 eV (46% of the mean size) in rev-vdW-DF2, 0.50 (55%) in r²SCAN+rVV10, 0.35 (39%) in optB88-vdW and 0.16 (18%) in RPBE. On average rev-vdW-DF2 put the 7 from the gas 0.56 eV (77%) too low, the 5 splittings on the surface 0.29 eV (31%) too low and the 3 recombinations 0.28 eV (22%) too high. In rev-vdW-DF2, 29 differences between them of over 0.2 eV (0.87 on average) were 58% off, and 86% had the right sign. So rev-vdW-DF2 missed our pass mark (0.2 eV and 25%, with differences under 50% off and 85% right in sign). RPBE met it. Trends between faces are barely tested. No measured case had a halogen, a precursor or a large ligand, or was on Mo or a silicide.", "Against 9 binding energies of H, O and small molecules on Ru, Rh and Ir, derived from measurements, the mean absolute error was 0.33 eV (29% of the mean size) in rev-vdW-DF2, 0.49 (43%) in r²SCAN+rVV10, 0.33 (29%) in optB88-vdW and 0.29 (25%) in RPBE. In rev-vdW-DF2, all of them were too strong. RPBE's error is mostly that of NH₃ and two alkanes, which it binds too weakly or not at all. In rev-vdW-DF2, 7 differences between them of over 0.2 eV (0.61 on average) were 25% off, and 100% had the right sign. So rev-vdW-DF2 missed our pass mark (0.2 eV and 25%, with differences under 50% off and 85% right in sign). Trends between faces are barely tested. No measured case had a halogen, a precursor or a large ligand, or was on Mo or a compound."], "this_network": {"fragments": 68, "steps": {"with a saddle": 124, "with no saddle on their lowest proposed path": 3, "with an estimated top": 2, "dropped, since a fragment of theirs falls apart by itself": 1}, "layers": 11}, "how_steps_are_given": "Each functional's list is the reaction energy and the barrier (electronic, in eV), and log10 of the rate constant per second at 200, 300 and 400 °C. All are for the bare face, and count from reactants that lie apart, so crowding changes them. A rate is the constant times each reactant's coverage, and a landing's is for one site at its dose's pressure. The bonds and the prefactor are rev-vdW-DF2's, and the prefactor goes with the electronic barrier at 300 °C. The lists of fastest steps rank only scissions, chosen transfers and desorption, and not additions or most other reverse steps, which may be faster.", "cycle": {"simulation": "rev-vdW-DF2's at 275 °C", "outcome": "self-limited growth", "its last cycle's balance for each Ru atom, to two figures, without traces but with side reactions, which an endless supply of gas can make huge": "Ru(acac)3(g) + 1.3e+07 O3(g) → Ru(s) + 9.1 CO2(g) + 6 CO(g) + 1.1 H2(g) + 1.9e+07 O2(g) + 9.4 H2O(g)", "route": "One closed route along that cycle's net flows, for one unit of Ru. Others run beside it, so its net reaction needn't be the balance. On balance this route takes up no H2.", "net": {"reaction": "Ru(acac)3(g) + 57/2 O3(g) → Ru(s) + 9 CO2(g) + 6 CO(g) + 57/2 O2(g) + 21/2 H2O(g)", "electronic energy, and free energy at 200, 300 and 400 °C with each gas at 1 bar, in eV": {"rev-vdW-DF2": [-89.23, -106.69, -110.31, -113.85], "r²SCAN+rVV10": [-101.81, -119.26, -122.88, -126.42], "optB88-vdW": [-90.62, -108.08, -111.7, -115.24], "RPBE": [-94.95, -112.41, -116.03, -119.57]}, "agreement": "The functionals agree on the sign at 300 °C, where they differ by up to 12.57 eV, or 11% of its mean size.", "by_other_methods": {"about": "Enthalpy at 298 K, partly from measurement. The gases and the solid's free atoms are in each method, in Gaussians, with rev-vdW-DF2's vibrations. The atoms condense by their elements' measured enthalpies of sublimation (CRC Handbook, 2000), and a compound forms from its elements in rev-vdW-DF2. It has no spin–orbit coupling, whose lowering of a heavy atom would put deposition further downhill. No rate or simulation uses it. Against the tabulated enthalpies of 12 reductions of gaseous halides and oxides by H₂, the mean absolute error was 0.46 eV (20% of the mean size) in ωB97M-V, 0.55 (23%) in ωB97M(2) and 0.35 (15%) in CCSD(T). So ωB97M-V missed our pass mark (0.5 eV and 15%). On the 26 reactions by which the slabs' methods were checked, the mean absolute error was 0.72 eV (21% of the mean size) in ωB97M-V, 0.85 (25%) in ωB97M(2) and 0.32 (9.4%) in CCSD(T). On the 3 that burn ligands, the mean absolute error was 1.68 eV (2.7% of the mean size) in ωB97M-V, 1.68 (2.7%) in ωB97M(2) and 0.32 (2.1%) in CCSD(T) (on the 1 that gave a value). No scored case had Rh or Ir.", "enthalpy_at_25_°C_eV": {"ωB97M-V": -111.38, "ωB97M(2)": -110.26}}}, "doses": [{"dose": "Ru(acac)3", "sum": "Ru(acac)3(g) → Ru(s) + 6 CO(g) + 33/4 H2(g) + 9/2 CHC*", "steps": [{"step": "Ru(acac)3(g) → Ru(acac)3*", "rev-vdW-DF2": [-3.3, 0.0, 3.6, 3.6, 3.5], "r²SCAN+rVV10": [-3.88, 0.0, 3.6, 3.6, 3.5], "optB88-vdW": [-3.23, 0.0, 3.6, 3.6, 3.5], "RPBE": [1.01, 1.01, -16.8, -15.0, -13.7]}, {"step": "Ru(acac)3* → Ru(CH3C(O)CHC(CH2)O)(acac)2* + H*", "rev-vdW-DF2": [-1.77, 0.24, 11.6, 11.9, 12.0], "r²SCAN+rVV10": [-2.25, 0.13, 12.8, 12.8, 12.8], "optB88-vdW": [-1.5, 0.34, 10.5, 10.9, 11.3], "RPBE": [-0.39, 0.28, 11.2, 11.5, 11.7], "bonds_at_the_saddle": "C–H 1.42 Å", "log10_prefactor": 14.0}, {"step": "Ru(CH3C(O)CHC(CH2)O)(acac)2* → Ru(acac)2* + CH3C(O)CHC(CH2)O*", "rev-vdW-DF2": [-0.54, 0.59, 7.0, 8.1, 8.9], "r²SCAN+rVV10": [-0.44, 0.82, 4.5, 6.1, 7.2], "optB88-vdW": [-0.43, 0.57, 7.3, 8.3, 9.1], "RPBE": [-0.67, 0.37, 9.4, 10.1, 10.6], "bonds_at_the_saddle": "Ru–O 2.77 Å", "log10_prefactor": 13.3}, {"step": "Ru(acac)2* → Ru(CH3C(O)CHC(CH2)O)(acac)* + H*", "rev-vdW-DF2": [-0.67, 0.23, 11.9, 12.1, 12.3], "r²SCAN+rVV10": [-0.81, 0.16, 12.7, 12.8, 12.9], "optB88-vdW": [-0.61, 0.32, 11.0, 11.3, 11.6], "RPBE": [-0.55, 0.34, 10.7, 11.1, 11.4], "bonds_at_the_saddle": "C–H 1.40 Å", "log10_prefactor": 14.1}, {"step": "Ru(CH3C(O)CHC(CH2)O)(acac)* → Ru(acac)* + CH3C(O)CHC(CH2)O*", "note": "Its top is the highest of several saddles.", "rev-vdW-DF2": [0.34, 1.27, 0.2, 2.5, 4.1], "r²SCAN+rVV10": [0.42, 1.4, -1.2, 1.3, 3.1], "optB88-vdW": [0.26, 1.33, -0.4, 2.0, 3.7], "RPBE": [-0.86, 1.04, 2.6, 4.5, 5.8], "bonds_at_the_saddle": "Ru–O 2.94 Å", "log10_prefactor": 13.6}, {"step": "Ru(acac)* → Ru(CH3C(O)CHC(CH2)O)* + H*", "rev-vdW-DF2": [-0.72, 0.23, 10.7, 10.9, 11.0], "r²SCAN+rVV10": [-0.91, 0.08, 12.4, 12.2, 12.1], "optB88-vdW": [-0.56, 0.43, 8.6, 9.2, 9.5], "RPBE": [0.11, 1.06, 1.9, 3.6, 4.8], "bonds_at_the_saddle": "C–H 1.39 Å", "log10_prefactor": 12.9}, {"step": "Ru(CH3C(O)CHC(CH2)O)* → Ru* + CH3C(O)CHC(CH2)O*", "rev-vdW-DF2": [-0.05, 0.51, 7.1, 8.0, 8.7], "r²SCAN+rVV10": [-0.1, 0.51, 7.1, 8.0, 8.7], "optB88-vdW": [0.04, 0.51, 7.1, 8.0, 8.7], "RPBE": [0.18, 0.55, 6.7, 7.7, 8.4], "bonds_at_the_saddle": "Ru–O 2.33 Å", "log10_prefactor": 12.5}, {"step": "CH3C(O)CHC(CH2)O* → CH2C(O)CHC(CH2)O* + H*", "times": "3", "rev-vdW-DF2": [-0.6, 0.17, 11.9, 12.1, 12.2], "r²SCAN+rVV10": [-0.65, 0.18, 11.8, 12.0, 12.1], "optB88-vdW": [-0.53, 0.25, 11.0, 11.3, 11.5], "RPBE": [-0.47, 0.27, 10.9, 11.2, 11.4], "bonds_at_the_saddle": "C–H 1.44 Å", "log10_prefactor": 13.5}, {"step": "CH2C(O)CHC(CH2)O* → CH2C(O)CHC(CH)O* + H*", "times": "3", "rev-vdW-DF2": [0.43, 0.96, 4.6, 6.2, 7.2], "r²SCAN+rVV10": [0.42, 0.98, 4.4, 6.0, 7.1], "optB88-vdW": [0.56, 1.09, 3.3, 5.0, 6.3], "RPBE": [0.59, 1.13, 2.9, 4.7, 6.0], "bonds_at_the_saddle": "C–H 1.65 Å", "log10_prefactor": 14.6}, {"step": "CH2C(O)CHC(CH)O* → CH2C(O)CHC(C)O* + H*", "times": "3", "rev-vdW-DF2": [-0.2, 0.45, 9.4, 10.1, 10.6], "r²SCAN+rVV10": [-0.29, 0.41, 9.9, 10.5, 10.9], "optB88-vdW": [-0.16, 0.5, 8.9, 9.7, 10.2], "RPBE": [-0.2, 0.45, 9.4, 10.1, 10.5], "bonds_at_the_saddle": "C–H 1.62 Å", "log10_prefactor": 14.0}, {"step": "CH2C(O)CHC(C)O* → CH2C(CH)O* + CCO*", "times": "3", "rev-vdW-DF2": [0.13, 0.92, 5.1, 6.7, 7.9], "r²SCAN+rVV10": [0.21, 1.06, 3.6, 5.5, 6.9], "optB88-vdW": [0.12, 0.91, 5.2, 6.8, 8.0], "RPBE": [-0.25, 0.66, 7.9, 9.1, 9.9], "bonds_at_the_saddle": "C–C 1.93 Å", "log10_prefactor": 14.9}, {"step": "CH2C(CH)O* → CH2C(C)O* + H*", "times": "3", "rev-vdW-DF2": [-0.27, 0.37, 10.2, 10.7, 11.1], "r²SCAN+rVV10": [-0.33, 0.36, 10.3, 10.8, 11.2], "optB88-vdW": [-0.23, 0.41, 9.7, 10.3, 10.8], "RPBE": [-0.22, 0.41, 9.7, 10.3, 10.8], "bonds_at_the_saddle": "C–H 1.61 Å", "log10_prefactor": 14.0}, {"step": "CH2C(C)O* → CCO* + CH2*", "times": "3", "rev-vdW-DF2": [-0.27, 0.54, 8.8, 9.7, 10.3], "r²SCAN+rVV10": [-0.24, 0.63, 7.9, 9.0, 9.7], "optB88-vdW": [-0.24, 0.61, 8.1, 9.1, 9.8], "RPBE": [-0.49, 0.41, 10.3, 10.9, 11.3], "bonds_at_the_saddle": "C–C 1.91 Å", "log10_prefactor": 14.5}, {"step": "CCO* → CO* + C*", "times": "6", "rev-vdW-DF2": [-0.63, 0.38, 9.0, 9.6, 10.0], "r²SCAN+rVV10": [-0.81, 0.31, 9.7, 10.2, 10.6], "optB88-vdW": [-0.62, 0.43, 8.4, 9.2, 9.7], "RPBE": [-0.59, 0.44, 8.4, 9.1, 9.6], "bonds_at_the_saddle": "C–C 1.76 Å", "log10_prefactor": 13.0}, {"step": "CO* → CO(g)", "times": "6", "rev-vdW-DF2": [2.03, 2.03, -5.3, -1.7, 0.8], "r²SCAN+rVV10": [2.22, 2.22, -7.3, -3.4, -0.6], "optB88-vdW": [1.99, 1.99, -4.8, -1.3, 1.1], "RPBE": [1.65, 1.65, -1.2, 1.7, 3.7], "log10_prefactor": 16.2}, {"step": "CH2* → CH* + H*", "times": "3", "rev-vdW-DF2": [-0.59, 0.07, 12.9, 12.9, 13.0], "r²SCAN+rVV10": [-0.65, 0.06, 13.0, 13.0, 13.0], "optB88-vdW": [-0.57, 0.08, 12.7, 12.8, 12.8], "RPBE": [-0.55, 0.07, 12.8, 12.9, 12.9], "bonds_at_the_saddle": "C–H 1.50 Å", "log10_prefactor": 13.5}, {"step": "C* + H* → CH*", "times": "3/2", "rev-vdW-DF2": [-0.05, 0.79, 4.9, 6.4, 7.5], "r²SCAN+rVV10": [0.04, 0.86, 4.2, 5.8, 7.0], "optB88-vdW": [-0.11, 0.79, 5.0, 6.4, 7.5], "RPBE": [-0.12, 0.78, 5.1, 6.6, 7.6], "bonds_at_the_saddle": "C–H 1.62 Å", "log10_prefactor": 13.4}, {"step": "CH* + C* → CHC*", "times": "9/2", "rev-vdW-DF2": [0.3, 1.35, -1.4, 1.1, 2.9], "r²SCAN+rVV10": [0.41, 1.48, -2.8, 0.0, 1.9], "optB88-vdW": [0.32, 1.36, -1.5, 1.1, 2.8], "RPBE": [0.26, 1.31, -0.9, 1.5, 3.2], "bonds_at_the_saddle": "C–C 2.12 Å", "log10_prefactor": 13.0}, {"step": "2 H* → H2*, with no saddle by assumption", "times": "33/4", "note": "Many starts of H2* fell apart as they relaxed on the learned potential PET-MAD, so the simulation lets it split and rejoin with no saddle, beside any path that has one. DFT didn't test that.", "reaction_energy_eV": {"rev-vdW-DF2": 0.71, "r²SCAN+rVV10": 0.77, "optB88-vdW": 0.67, "RPBE": 0.66}}, {"step": "H2* → H2(g)", "times": "33/4", "rev-vdW-DF2": [0.52, 0.52, 9.1, 9.9, 10.5], "r²SCAN+rVV10": [0.69, 0.69, 7.3, 8.5, 9.3], "optB88-vdW": [0.44, 0.44, 9.9, 10.6, 11.1], "RPBE": [0.28, 0.28, 11.6, 12.0, 12.3], "log10_prefactor": 14.5}, {"step": "Ru* → Ru(s)", "reaction_energy_eV": {"rev-vdW-DF2": -1.34, "r²SCAN+rVV10": -1.37, "optB88-vdW": -1.26, "RPBE": -1.24}}]}, {"dose": "O3", "sum": "57/2 O3(g) + 9/2 CHC* → 9 CO2(g) + 9/4 H2(g) + 57/2 O2(g) + 21/2 O*", "steps": [{"step": "O3(g) → O2* + O*", "times": "57/2", "note": "No minimum was found for O3*, whose pieces stand for it.", "rev-vdW-DF2": [-5.37, 0.0, 5.1, 5.0, 5.0], "r²SCAN+rVV10": [-5.83, 0.0, 5.1, 5.0, 5.0], "optB88-vdW": [-5.46, 0.0, 5.1, 5.0, 5.0], "RPBE": [-4.38, 0.0, 5.1, 5.0, 5.0]}, {"step": "CHC* + O* → CHCO*", "times": "9/2", "rev-vdW-DF2": [0.84, 2.14, -9.6, -5.6, -2.8], "r²SCAN+rVV10": [0.98, 2.37, -12.0, -7.6, -4.5], "optB88-vdW": [0.85, 2.1, -9.2, -5.3, -2.5], "RPBE": [0.65, 2.05, -8.7, -4.9, -2.2], "bonds_at_the_saddle": "C–O 1.81 Å", "log10_prefactor": 13.2}, {"step": "CHCO* → CO* + CH*", "times": "9/2", "rev-vdW-DF2": [-0.89, 0.36, 10.0, 10.6, 11.1], "r²SCAN+rVV10": [-0.95, 0.43, 9.3, 10.1, 10.6], "optB88-vdW": [-0.99, 0.34, 10.2, 10.8, 11.3], "RPBE": [-1.11, 0.26, 11.1, 11.5, 11.9], "bonds_at_the_saddle": "C–C 1.74 Å", "log10_prefactor": 13.8}, {"step": "O2* → O2(g)", "times": "57/2", "rev-vdW-DF2": [1.0, 1.0, 5.8, 7.5, 8.7], "r²SCAN+rVV10": [0.82, 0.82, 7.7, 9.1, 10.1], "optB88-vdW": [1.02, 1.02, 5.5, 7.3, 8.5], "RPBE": [0.36, 0.36, 12.6, 13.1, 13.1], "log10_prefactor": 16.3}, {"step": "CH* → C* + H*", "times": "9/2", "rev-vdW-DF2": [0.05, 0.84, 5.2, 6.6, 7.6], "r²SCAN+rVV10": [-0.04, 0.82, 5.4, 6.8, 7.8], "optB88-vdW": [0.11, 0.9, 4.6, 6.1, 7.2], "RPBE": [0.12, 0.9, 4.7, 6.2, 7.2], "bonds_at_the_saddle": "C–H 1.62 Å", "log10_prefactor": 14.1}, {"step": "C* + O* → CO*", "times": "9/2", "rev-vdW-DF2": [0.25, 2.28, -10.4, -6.1, -3.2], "r²SCAN+rVV10": [0.44, 2.51, -12.7, -8.1, -4.8], "optB88-vdW": [0.18, 2.3, -10.6, -6.3, -3.3], "RPBE": [-0.21, 2.21, -9.6, -5.5, -2.6], "bonds_at_the_saddle": "C–O 1.77 Å", "log10_prefactor": 13.9}, {"step": "CO* + O* → CO2*", "times": "9", "rev-vdW-DF2": [1.39, 1.67, -4.9, -1.8, 0.4], "r²SCAN+rVV10": [1.45, 1.85, -6.7, -3.3, -0.9], "optB88-vdW": [1.46, 1.68, -5.0, -1.9, 0.3], "RPBE": [1.5, 1.68, -4.9, -1.8, 0.3], "bonds_at_the_saddle": "O–C 1.69 Å", "log10_prefactor": 12.9}, {"step": "CO2* → CO2(g)", "times": "9", "rev-vdW-DF2": [0.5, 0.5, 10.9, 11.8, 12.4], "r²SCAN+rVV10": [0.74, 0.74, 8.3, 9.7, 10.6], "optB88-vdW": [0.45, 0.45, 11.4, 12.2, 12.8], "RPBE": [-0.37, 0.0, 13.0, 13.1, 13.1], "log10_prefactor": 16.2}, {"step": "2 H* → H2*, with no saddle by assumption", "times": "9/4", "values": "as above"}, {"step": "H2* → H2(g)", "times": "9/4", "values": "as above"}]}, {"dose": "H2", "sum": "21/2 H2(g) + 21/2 O* → 21/2 H2O(g)", "steps": [{"step": "H2(g) → H2*", "times": "21/2", "rev-vdW-DF2": [-0.52, 0.0, 5.8, 5.7, 5.7], "r²SCAN+rVV10": [-0.69, 0.0, 5.8, 5.7, 5.7], "optB88-vdW": [-0.44, 0.0, 5.8, 5.7, 5.7], "RPBE": [-0.28, 0.0, 5.8, 5.7, 5.7]}, {"step": "H2* → 2 H*, with no saddle by assumption", "times": "21/2", "note": "Many starts of H2* fell apart as they relaxed on the learned potential PET-MAD, so the simulation lets it split and rejoin with no saddle, beside any path that has one. DFT didn't test that.", "reaction_energy_eV": {"rev-vdW-DF2": -0.71, "r²SCAN+rVV10": -0.77, "optB88-vdW": -0.67, "RPBE": -0.66}}, {"step": "H* + O* → OH*", "times": "21", "rev-vdW-DF2": [0.73, 1.64, -3.7, -0.7, 1.5], "r²SCAN+rVV10": [0.81, 1.77, -5.1, -1.8, 0.5], "optB88-vdW": [0.7, 1.64, -3.7, -0.7, 1.5], "RPBE": [0.67, 1.62, -3.5, -0.5, 1.6], "bonds_at_the_saddle": "O–H 1.33 Å", "log10_prefactor": 13.8}, {"step": "2 OH* → H2O* + O*", "times": "21/2", "rev-vdW-DF2": [-0.2, 0.33, 9.9, 10.3, 10.6], "r²SCAN+rVV10": [-0.18, 0.43, 8.9, 9.5, 10.0], "optB88-vdW": [-0.21, 0.33, 9.9, 10.4, 10.7], "RPBE": [-0.39, 0.18, 11.5, 11.7, 11.8], "bonds_at_the_saddle": "O–H 1.30 Å, H–O 1.16 Å", "log10_prefactor": 13.3}, {"step": "H2O* → H2O(g)", "times": "21/2", "rev-vdW-DF2": [0.61, 0.61, 9.0, 9.9, 10.6], "r²SCAN+rVV10": [0.74, 0.74, 7.6, 8.8, 9.6], "optB88-vdW": [0.61, 0.61, 9.0, 10.0, 10.6], "RPBE": [0.17, 0.17, 13.0, 13.1, 13.1], "log10_prefactor": 15.3}]}]}, "competing_reactions": {"fastest_steps_of_each_reactant_and_ligand": {"Ru(acac)3*": [{"step": "Ru(acac)3* → Ru(CH3C(O)CHC(CH2)O)(acac)2* + H*", "values": "as above"}, {"step": "Ru(acac)3* → Ru(acac)2* + acac*", "note": "Its top is the highest of several saddles.", "rev-vdW-DF2": [-1.77, 0.41, 8.1, 8.9, 9.5], "r²SCAN+rVV10": [-1.97, 0.45, 7.7, 8.6, 9.2], "optB88-vdW": [-1.48, 0.37, 8.5, 9.3, 9.8], "RPBE": [-0.64, 0.32, 9.1, 9.8, 10.2], "bonds_at_the_saddle": "Ru–O 2.08 Å", "log10_prefactor": 12.5}, {"step": "Ru(acac)3* + H* → Ru(acac)2* + Hacac*", "note": "Its top isn't a converged saddle, but is held where a learned potential's was.", "rev-vdW-DF2": [-1.18, 1.11, 1.6, 3.7, 5.1], "r²SCAN+rVV10": [-1.3, 1.11, 1.7, 3.7, 5.2], "optB88-vdW": [-0.93, 1.08, 1.9, 3.9, 5.3], "RPBE": [-0.16, 0.96, 3.2, 5.0, 6.3], "log10_prefactor": 13.4}, {"step": "Ru(acac)3* → Ru(acac)3(g)", "rev-vdW-DF2": [3.3, 3.3, -12.5, -6.3, -1.9], "r²SCAN+rVV10": [3.88, 3.88, -18.7, -11.4, -6.3], "optB88-vdW": [3.23, 3.23, -11.8, -5.7, -1.4], "RPBE": [-1.01, 0.0, 13.0, 13.1, 13.1], "log10_prefactor": 22.7}], "H2*": [{"step": "H2* → 2 H*", "rev-vdW-DF2": [-0.71, 0.04, 13.0, 13.1, 13.1], "r²SCAN+rVV10": [-0.77, 0.02, 13.0, 13.1, 13.1], "optB88-vdW": [-0.67, 0.05, 13.0, 13.1, 13.1], "RPBE": [-0.66, 0.04, 13.0, 13.1, 13.1], "bonds_at_the_saddle": "H–H 1.18 Å", "log10_prefactor": 13.4}, {"step": "H2* → H2(g)", "values": "as above"}], "acac*": [{"step": "acac* → CH3C(O)CHC(CH2)O* + H*", "rev-vdW-DF2": [-0.54, 0.24, 12.0, 12.2, 12.4], "r²SCAN+rVV10": [-0.72, 0.12, 13.0, 13.1, 13.1], "optB88-vdW": [-0.45, 0.34, 11.0, 11.4, 11.7], "RPBE": [-0.41, 0.34, 11.0, 11.4, 11.7], "bonds_at_the_saddle": "C–H 1.43 Å", "log10_prefactor": 14.4}, {"step": "acac* + O* → CH3C(O)CHC(CH2)O* + OH*", "rev-vdW-DF2": [0.19, 1.3, 1.2, 3.3, 4.8], "r²SCAN+rVV10": [0.09, 1.3, 1.2, 3.3, 4.8], "optB88-vdW": [0.24, 1.4, 0.1, 2.4, 4.0], "RPBE": [0.25, 1.36, 0.6, 2.8, 4.4], "bonds_at_the_saddle": "C–H 1.44 Å, H–O 1.39 Å", "log10_prefactor": 14.8}]}, "the_precursor_alone": {"about": "One dose and purge of the precursor on the clean face at 400 °C, in rev-vdW-DF2's simulation.", "gases_given_off_less_taken_up_per_nm2": {"H2(g)": 8.9, "CO(g)": 5.1, "Ru(acac)3(g)": -0.85}, "left_on_each_nm2": {"C2*": 2.9, "C*": 1.8}, "one_of_its_routes": "Ru(acac)3(g) → Ru(s) + 6 CO(g) + 21/2 H2(g) + 3 C2* + 3 C*", "steps": [{"step": "Ru(acac)3(g) → Ru(acac)3*", "values": "as above"}, {"step": "Ru(acac)3* → Ru(CH3C(O)CHC(CH2)O)(acac)2* + H*", "values": "as above"}, {"step": "Ru(CH3C(O)CHC(CH2)O)(acac)2* → Ru(acac)2* + CH3C(O)CHC(CH2)O*", "values": "as above"}, {"step": "Ru(acac)2* → Ru(CH3C(O)CHC(CH2)O)(acac)* + H*", "values": "as above"}, {"step": "Ru(CH3C(O)CHC(CH2)O)(acac)* → Ru(acac)* + CH3C(O)CHC(CH2)O*", "values": "as above"}, {"step": "Ru(acac)* → Ru(CH3C(O)CHC(CH2)O)* + H*", "values": "as above"}, {"step": "Ru(CH3C(O)CHC(CH2)O)* → Ru* + CH3C(O)CHC(CH2)O*", "values": "as above"}, {"step": "CH3C(O)CHC(CH2)O* → CH2C(O)CHC(CH2)O* + H*", "times": "3", "values": "as above"}, {"step": "CH2C(O)CHC(CH2)O* → CH2C(O)CHC(CH)O* + H*", "times": "3", "values": "as above"}, {"step": "CH2C(O)CHC(CH)O* → CH2C(O)CHC(C)O* + H*", "times": "3", "values": "as above"}, {"step": "CH2C(O)CHC(C)O* → CH2C(CH)O* + CCO*", "times": "3", "values": "as above"}, {"step": "CH2C(CH)O* → CH2C(C)O* + H*", "times": "3", "values": "as above"}, {"step": "CH2C(C)O* → CCO* + CH2*", "times": "3", "values": "as above"}, {"step": "CCO* → CO* + C*", "times": "6", "values": "as above"}, {"step": "CO* → CO(g)", "times": "6", "values": "as above"}, {"step": "CH2* → CH* + H*", "times": "3", "values": "as above"}, {"step": "CH* + C* → CHC*", "times": "3", "values": "as above"}, {"step": "CHC* → C2* + H*", "times": "3", "rev-vdW-DF2": [0.48, 1.31, 0.7, 2.9, 4.5], "r²SCAN+rVV10": [0.42, 1.31, 0.7, 2.9, 4.5], "optB88-vdW": [0.52, 1.35, 0.3, 2.6, 4.2], "RPBE": [0.55, 1.37, 0.0, 2.4, 4.0], "bonds_at_the_saddle": "C–H 1.60 Å", "log10_prefactor": 14.4}, {"step": "2 H* → H2*, with no saddle by assumption", "times": "21/2", "values": "as above"}, {"step": "H2* → H2(g)", "times": "21/2", "values": "as above"}, {"step": "Ru* → Ru(s)", "values": "as above"}]}, "by_thermodynamics": {"about": "Each reactant's most favourable overall reaction by itself or with the film, whatever its rate, among the calculated solids and this network's gases, by rev-vdW-DF2's free energy at 300 °C.", "Ru(acac)3": {"reaction": "Ru(acac)3(g) → Ru(s) + 27/4 C(s) + 3 CO2(g) + 21/4 CH4(g)", "electronic energy, and free energy at 200, 300 and 400 °C with each gas at 1 bar, in eV": {"rev-vdW-DF2": [-4.47, -9.47, -10.4, -11.32], "r²SCAN+rVV10": [-4.12, -9.11, -10.05, -10.97], "optB88-vdW": [-4.3, -9.3, -10.24, -11.15], "RPBE": [-5.27, -10.27, -11.2, -12.12]}, "agreement": "The functionals agree on the sign at 300 °C, where they differ by up to 1.15 eV, or 11% of its mean size."}, "O3": {"reaction": "3/2 Ru(s) + O3(g) → 3/2 RuO2(s)", "electronic energy, and free energy at 200, 300 and 400 °C with each gas at 1 bar, in eV": {"rev-vdW-DF2": [-6.59, -5.51, -5.3, -5.09], "r²SCAN+rVV10": [-7.4, -6.32, -6.11, -5.9], "optB88-vdW": [-7.05, -5.96, -5.75, -5.54], "RPBE": [-5.23, -4.15, -3.94, -3.73]}, "agreement": "The functionals agree on the sign at 300 °C, where they differ by up to 2.17 eV, or 41% of its mean size."}, "H2": "none"}, "decomposition_in_the_gas": {"method": "Single points in Gaussian bases in our DFT code, on PBE0-D3(BJ) structures, for the single steps that a search with the learned potential OrbMol-v2 found likeliest. Saddles have transition-state theory's rates, and bonds that break without one a ceiling, from rejoining at every collision. The rates are for 10 Pa of the vapour in 100 Pa of N2, and are forward ones alone, so less is lost where the products rejoin. Surfaces, chains and routes of several steps aren't counted, and can be far faster. Against 5 measured rates of silanes' and aluminium alkyls' eliminations at high pressure, the rates were off by a mean factor of 18.1 in ωB97M-V, 19.8 in PBE0-D3(BJ) and 86.0 in r²SCAN-D4. As free-energy barriers, in ωB97M-V, 8 differences between them of over 0.2 eV (0.68 on average) were 29% off, and 100% had the right sign. So ωB97M-V missed our pass mark (tenfold, with differences under 50% off and 85% right in sign). No transition metal's rate was checked, nor the slowing at low pressure. These rates aren't in the simulation.", "Ru(acac)3": {"fastest_at_400_°C": "Ru(acac)3 → Ru(CH3C(O)CHCO)(acac)2 + CH3", "log10 of a ceiling on the calculated channels' forward rate per second at 200, 300 and 400 °C": {"ωB97M-V": [-11.2, -6.0, -2.2], "PBE0-D3(BJ)": [-10.8, -5.5, -1.7], "r²SCAN-D4": [-7.6, -3.1, 0.1], "ωB97M(2)": [-9.3, -4.5, -1.1]}}, "O3": {"fastest_at_400_°C": "O3 → O2 + O", "log10 of a ceiling on the calculated channels' forward rate per second at 200, 300 and 400 °C": {"ωB97M-V": [0.5, 1.8, 2.7], "PBE0-D3(BJ)": [0.5, 1.8, 2.7], "r²SCAN-D4": [-1.4, 0.2, 1.4], "ωB97M(2)": [0.3, 1.6, 2.5], "CCSD(T)": [-1.6, 0.1, 1.3]}}, "H2": {"fastest_at_400_°C": "H2 → 2 H", "log10 of a ceiling on the calculated channels' forward rate per second at 200, 300 and 400 °C": {"ωB97M-V": [-39.8, -31.6, -25.8], "PBE0-D3(BJ)": [-38.0, -30.1, -24.5], "r²SCAN-D4": [-39.4, -31.3, -25.6], "ωB97M(2)": [-39.8, -31.6, -25.8], "CCSD(T)": [-40.2, -31.9, -26.1]}}}}, "simulated_growth": {"about": "Simulated every 25 °C. Growth is the metal's atoms a nm² in the last cycle, and counts from 0.15. It's unlimited, as in chemical vapour deposition, if it's over 30 or if a dose of the precursor by itself still deposits over a quarter as much after 200 to 1,900 s of it, on the shared steps, which lack any traps or routes that this cycle's add. That deposit may then still be changing, by tenfold or more. What one reactant deposits otherwise is named at about that share, and etching is a net loss of the metal. Such rates assume an endless supply of gas. Self-limited growth needn't be saturated, since the cycle may clear the residues that stop a reactant by itself. A window is where growth is self-limited, the metal's share of the deposit is within 9 at.% of the film's, the precursor doesn't go on depositing with its residues, and no foreign solid is named. One is named only if it's favoured at the end of every dose (in unlimited growth, of the precursor's), among the elements and the incomplete set of compounds, nearly all binary, that were calculated. The face also has to hold over one atom a nm² of each of its foreign elements, even if only in whole ligands, so a solid may be favoured within a window too. Of several, the one that gains most for each of its atoms is named, though another may be more stable. Wherever growth passed those tests as self-limited, up to five cycles were also run with the precursor's dose 100 times as long, and likewise with that of any co-reactant with Al or Zn. The precursor's part of a deposit is its metal, and that co-reactant's is all the rest. Unless that part was then under 4.5 atoms a nm², or under 7.5 times the usual growth, whole runs followed with the dose 10 and 100 times as long, and one that swings gives its mean. A rise from one length to the next is steep if each usual dose's length adds over 0.15 atoms a nm², and over a quarter of the usual growth. Growth doesn't count as self-limited where that part passes 45 atoms a nm² (80 for the precursor on a metal, with a co-reactant of Si or B, or with one of Al or Zn where the precursor alone deposits under 0.15) with or after a steep rise, even if it then levels off. Where the hundredfold dose gave under 45, but over 13.5 and over 22.5 times the usual growth, a dose 1,000 times as long was run too, which counts only if its own rise is steep. All those runs start from the clean face, which a longer dose can poison sooner, so a rise can be missed. The amounts are given up to 400 °C, and not for the further runs. All four functionals put every checked deposition from a halide, a carbonyl or RuO4 too far uphill, by about half of its enthalpy's mean size, so a lack of growth, or etching, may be false even where they agree.", "doubt": "The precursor's carbon has no sink in the model's main runs, so any that stays shuts the face, and limits the growth by assumption. A lack of deposition by the precursor alone, or a window's upper end, is therefore no sign that it's stable. In the other limit, if its carbon can also become graphite with no barrier, which may be too easy, the precursor alone first goes on depositing at 175 °C in rev-vdW-DF2. Only bare C atoms and chains become graphite, so any other fragments can jam the face, and delay that by over 100 K. Up to 400 °C the film is etched as RuO4 in only some functionals (350 to 400 °C in RPBE), so that may be their error.", "rev-vdW-DF2": {"outcomes": {"50 to 125 °C": "no growth of Ru, with solid RuO2 favoured", "150 to 650 °C": "self-limited growth"}, "°C": [100, 150, 200, 250, 300, 350, 400], "Ru in a cycle": [0, 0.67, 1.1, 1.3, 1.2, 1.0, 0.86], "Ru from the precursor alone, with no sink for its carbon": [0, 0, 0, 0, 0, 0, 0], "Ru from the precursor alone, if its residues can form solids, and its carbon graphite, with no barrier": [0, 0.025, 0.96, 15, 150, 1100, 6000], "C left in broken ligands by its first dose": [9.2, 10, 16, 13, 11, 9.0, 7.7], "at_125_°C_where_the_cycles_give_no_growth": {"left_on_each_nm2": {"O*": 15, "H*": 2.0, "Ru(CH3C(O)CHC(CH2)O)(acac)*": 0.67, "RuO(acac)*": 0.65}, "most_limiting_step": "Ru(CH3C(O)CHC(CH2)O)(acac)* → Ru(acac)* + CH3C(O)CHC(CH2)O*, in the dose and purge of O3. Its barrier on the bare face is 1.27 eV. Made ten times faster both ways, it raises the growth a few cycles later from 0.14 to 0.72, the most of 27 tried that pile up no residue. Over the last 20 of 200 more cycles the mean growth is 0.73 with that haste, and 0.14 without."}}, "r²SCAN+rVV10": {"outcomes": {"50 to 150 °C": "no growth of Ru, with solid RuO2 favoured", "175 to 650 °C": "self-limited growth"}, "°C": [100, 150, 200, 250, 300, 350, 400], "Ru in a cycle": [0, 0.049, 0.71, 1.2, 1.3, 1.3, 1.2], "Ru from the precursor alone, with no sink for its carbon": [0, 0.0057, 0, 0, 0, 0, 0], "Ru from the precursor alone, if its residues can form solids, and its carbon graphite, with no barrier": [0, 0.0072, 0.12, 2.3, 28, 240, 1400], "C left in broken ligands by its first dose": [9.2, 9.1, 10, 15, 12, 12, 11], "at_150_°C_where_the_cycles_give_no_growth": {"left_on_each_nm2": {"O*": 16, "H*": 4.0, "Ru(CH3C(O)CHC(CH2)O)(acac)*": 1.2, "C*": 0.086}, "most_limiting_step": "Ru(CH3C(O)CHC(CH2)O)(acac)* → Ru(acac)* + CH3C(O)CHC(CH2)O*, in the dose and purge of O3. Its barrier on the bare face is 1.40 eV. Made ten times faster both ways, it raises the growth a few cycles later from 0.049 to 0.35, the most of 28 tried that pile up no residue. Over the last 20 of 200 more cycles the mean growth is 0.35 with that haste, and 0.049 without."}}, "optB88-vdW": {"outcomes": {"50 to 125 °C": "no growth of Ru, with solid RuO2 favoured", "150 °C": "self-limited growth, with solid RuO2 favoured", "175 to 600 °C": "self-limited growth", "625 to 650 °C": "no growth of Ru"}, "°C": [100, 150, 200, 250, 300, 350, 400], "Ru in a cycle": [0, 0.3, 1.0, 1.2, 1.0, 0.89, 0.8], "Ru from the precursor alone, with no sink for its carbon": [0, 0.013, 0, 0, 0, 0, 0], "Ru from the precursor alone, if its residues can form solids, and its carbon graphite, with no barrier": [0, 0.043, 1.3, 14, 160, 1000, 5100], "C left in broken ligands by its first dose": [9.1, 9.3, 13, 11, 9.2, 8.0, 7.0], "at_125_°C_where_the_cycles_give_no_growth": {"left_on_each_nm2": {"O*": 15, "RuO(acac)*": 1.1, "Ru(CH3C(O)CHC(CH2)O)(acac)*": 0.52, "H*": 0.12}, "most_limiting_step": "H* + O* → OH*, in the dose and purge of H2. Its barrier on the bare face is 1.64 eV. Made ten times faster both ways, it raises the growth a few cycles later from 0.02 to 0.048, the most of 33 tried that pile up no residue. Over the last 20 of 200 more cycles the mean growth is 0.048 with that haste, and 0.02 without."}}, "RPBE": {"outcomes": {"50 to 150 °C": "no growth of Ru, with solid RuO2 favoured", "175 to 325 °C": "no growth of Ru", "350 to 650 °C": "etching"}, "°C": [100, 150, 200, 250, 300, 350, 400], "Ru in a cycle": [0, 0, 0, 0, 0, -0.17, -1.1], "Ru from the precursor alone, with no sink for its carbon": [0, 0, 0, 0, 0, 0, 0], "Ru from the precursor alone, if its residues can form solids, and its carbon graphite, with no barrier": [0, 0, 0, 0, 0, 0, 0], "C left in broken ligands by its first dose": [0, 0, 0, 0, 0, 0, 0], "at_325_°C_where_the_cycles_give_no_growth": {"left_on_each_nm2": {"O*": 3.6}}}, "rev-vdW-DF2, if every adsorbate crowds every other": {"50 to 200 °C": "no growth of Ru, with solid RuO2 favoured", "225 to 275 °C": "no growth of Ru, with solid C favoured", "300 °C": "no growth of Ru, with solid RuO2 favoured", "325 to 650 °C": "self-limited growth"}}, "one_simulated_cycle": {"about": "Cycle 3 of rev-vdW-DF2's simulation at 275 °C, on each nm². Only the largest amounts are given.", "doses": [{"dose": "Ru(acac)3", "gases_given_off_less_taken_up": {"H2(g)": 11, "CO(g)": 7.6, "Ru(acac)3(g)": -1.3}, "left_after_its_purge": {"O*": 3.8, "CHC*": 3.0, "CH*": 2.3, "C2*": 1.3, "C*": 0.48, "CCO*": 0.066}}, {"dose": "O3", "gases_given_off_less_taken_up": {"O2(g)": 24000000, "O3(g)": -16000000, "CO2(g)": 12, "H2(g)": 2.6, "H2O(g)": 0.066}, "left_after_its_purge": {"O*": 16}}, {"dose": "H2", "gases_given_off_less_taken_up": {"H2(g)": -12, "H2O(g)": 12}, "left_after_its_purge": {"O*": 3.8}}]}, "simulated_window_up_to_400_°C": {"rev-vdW-DF2": "150 to 400 °C", "r²SCAN+rVV10": "175 to 400 °C", "optB88-vdW": "175 to 400 °C", "RPBE": "none", "agreement": "The functionals disagree on whether there is one.", "rev-vdW-DF2, if every adsorbate crowds every other": "325 to 400 °C", "what the precursor's own deposition leaves of each window if its carbon can also become graphite with no barrier": {"rev-vdW-DF2": "150 to 175 °C", "r²SCAN+rVV10": "175 to 200 °C", "optB88-vdW": "none"}, "caveat": "Within rev-vdW-DF2's window, a long dose of the precursor by itself favours solid C. It might go on decomposing on that solid, which the model can't show, so a real window may end far lower.", "solids_within_a_cycle": "At 275 °C rev-vdW-DF2 favours solid C after Ru(acac)3, by 0.83 eV an atom; and RuO2 after O3, by 0.82 eV an atom. The model keeps such atoms on top, for another dose to remove, so a real film may be less pure, or that solid.", "self-limited growth, without the window's other conditions": {"rev-vdW-DF2": "150 to 400 °C", "r²SCAN+rVV10": "175 to 400 °C", "optB88-vdW": "150 to 400 °C", "RPBE": "none"}}}